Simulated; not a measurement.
{"material": "amorphous Ta₈₀Si₁₅Nb₅ oxide", "family": "optical oxide films and glasses", "design": {"base": "Ta", "second": "Si", "second_percent": 15, "third": "Nb", "third_percent": 5, "fourth": null, "fourth_percent": 0}, "nominal_atomic_percent": {"Nb": 1.46, "O": 70.8, "Si": 4.38, "Ta": 23.36}, "method": "One cell of this glass, which learned potentials quenched from the melt and DFT then relaxed. One cell's values scatter about the glass's. Springs kept the hot anions from pairing. So fast a quench leaves more disorder than a real glass has, and the composition may really crystallise or unmix. VASP then calculated the cells in r²SCAN+rVV10 at one k-point, without spin. A cell counts as relaxed if no force is over 0.15 eV/Å. A learned potential proposes how the ions follow a strain or a field, and directions in which it slides are pinned. That can leave one cell's modulus a fifth too high. The moduli are Voigt's averages, an upper bound. Neighbours are counted within 1.32 times the cation's usual distance to its three nearest anions, and their means are over the cations. The mean bond length averages each kind of bond's median. The formation energy is from the elements' crystals and molecules, whose runs had their own cutoff and k-meshes, with no correction. The electrons' responses are plain r²SCAN's. The spectrum is of independent electrons on a finer mesh, with the empty bands raised by HSE06's shift. Tauc's line is fitted where α is 30,000 to 200,000 per cm, and no gap is given where it ends well below the cells' lowest transitions. The index is at 633 nm, from ε∞ in a finite field, with that spectrum's dispersion.", "check_against_measurements": {"summary": "Against measurements on dense films and bulk glasses of oxides and oxynitrides, this method's mean error, and its root-mean-square error in a change, were: density 1% low and 5% (45 cases); Young's modulus 18% low and 21% (29 cases); index 1% high and 3% (34 cases); dielectric constant κ 3% low and 37% (76 cases); Tauc gap 13% low and 23% (31 cases, and 1 with no value). Over amorphous materials of all sorts, they were 1% high and 2% for 50 bond lengths, and 1% high and 13% for 53 coordination numbers. No formation energy or thermal conductivity was compared.", "properties": {"density": {"bar": "met", "least_change_taken_as_resolved": "12%"}, "Young's modulus": {"bar": "missed, with an error in a change of 21% (23% among films), against a bar of 11% and 64% for predicting no change", "least_change_taken_as_resolved": "26%"}, "refractive index": {"bar": "missed, with an error in a change of 4.1% among films, against a bar of 3.5% and 19% for predicting no change", "least_change_taken_as_resolved": "7%"}, "dielectric constant κ": {"bar": "missed, with an error in a change of 37% (45% among films), against a bar of 15% and 90% for predicting no change", "least_change_taken_as_resolved": "57%"}, "Tauc gap": {"bar": "missed, with an error in a change of 23%, against a bar of 9% and 39% for predicting no change", "least_change_taken_as_resolved": "26%"}, "mean bond length": {"bar": "missed, with an error in a change of 2.7% among films, against a bar of 2% and 22% for predicting no change", "least_change_taken_as_resolved": "4%"}, "mean coordination number": {"bar": "missed, with an error in a change of 13% (15% among films), against a bar of 10% and 69% for predicting no change", "least_change_taken_as_resolved": "17%"}}}, "atoms_in_the_cell": {"Nb": 1, "O": 70, "Si": 5, "Ta": 23}, "density_g_per_cm3": 6.246, "youngs_modulus_gpa": 83.729, "mean_coordination": 5.276, "mean_bond_length_angstrom": 1.901, "formation_energy_ev_per_atom": -2.987, "static_dielectric_constant": 12.898, "refractive_index": 1.963, "tauc_gap_ev": 4.791, "bulk_modulus_gpa": 60.521, "shear_modulus_gpa": 32.979, "electronic_dielectric_constant": 3.708, "hse06_gap_between_levels_at_gamma_ev": 4.843, "failures": [], "structure_from_the_learned_potential": {"cubic_cell_side_angstrom": 11.408, "positions_angstrom": {"Nb": [[3.76, 0.268, 7.163]], "O": [[8.595, 0.557, 1.844], [5.707, 6.08, 4.666], [8.203, 8.121, 2.688], [7.283, 3.745, 11.386], [1.702, 1.376, 9.622], [9.429, 3.48, 1.513], [1.167, 9.448, 9.243], [10.912, 8.177, 10.686], [4.767, 0.815, 8.718], [1.471, 6.207, 7.631], [0.586, 5.881, 10.182], [1.413, 5.219, 1.289], [9.117, 0.611, 6.164], [10.558, 1.926, 3.594], [5.48, 0.796, 5.955], [3.403, 1.561, 0.598], [1.617, 1.708, 4.573], [6.46, 7.983, 8.221], [10.815, 7.713, 7.931], [4.31, 9.194, 1.165], [7.514, 2.614, 6.389], [8.452, 6.487, 7.833], [2.528, 10.769, 11.31], [6.519, 9.893, 5.333], [8.637, 9.164, 6.728], [3.004, 2.061, 7.09], [3.734, 11.34, 2.685], [3.096, 5.333, 4.218], [0.158, 4.028, 8.394], [10.583, 8.445, 5.197], [3.059, 7.203, 2.379], [9.185, 2.33, 8.316], [4.758, 9.918, 7.283], [0.112, 11.375, 11.012], [0.43, 7.257, 3.242], [2.216, 11.011, 7.742], [5.692, 7.331, 2.369], [8.453, 9.762, 0.303], [6.972, 10.829, 8.587], [4.431, 9.056, 3.818], [8.283, 6.822, 5.063], [7.211, 4.398, 8.674], [10.681, 5.681, 6.257], [2.787, 4.12, 8.967], [7.709, 6.393, 10.77], [4.943, 3.67, 5.114], [9.61, 4.168, 10.489], [10.154, 5.856, 0.931], [5.135, 5.899, 9.224], [5.588, 11.177, 10.965], [1.279, 3.893, 6.28], [6.487, 10.316, 2.667], [9.309, 10.215, 3.869], [2.725, 7.27, 9.398], [7.067, 1.625, 9.888], [7.685, 2.832, 3.813], [10.13, 3.026, 5.897], [0.254, 1.399, 7.643], [5.816, 1.137, 3.579], [4.033, 5.675, 6.665], [1.249, 0.77, 2.099], [0.58, 4.45, 3.69], [0.232, 10.744, 4.564], [10.034, 10.536, 9.343], [7.65, 5.365, 2.401], [3.379, 11.137, 5.13], [1.654, 9.583, 3.021], [11.176, 10.386, 7.137], [0.67, 2.918, 0.11], [10.556, 9.619, 1.732]], "Si": [[4.416, 5.237, 5.148], [6.077, 0.404, 9.561], [9.046, 2.153, 6.713], [0.448, 5.037, 7.154], [4.337, 8.209, 2.44]], "Ta": [[8.988, 2.151, 2.68], [1.984, 11.392, 3.693], [9.931, 10.346, 5.821], [6.208, 2.307, 5.03], [0.455, 11.185, 8.798], [0.002, 4.732, 0.035], [9.553, 7.222, 6.454], [7.119, 6.762, 3.498], [8.412, 5.073, 0.67], [8.124, 3.162, 9.67], [3.392, 5.79, 8.456], [5.209, 10.805, 4.24], [1.58, 2.656, 8.182], [1.598, 1.227, 0.276], [6.988, 6.315, 9.041], [1.752, 5.96, 2.954], [0.301, 3.003, 4.771], [11.282, 9.113, 3.4], [8.239, 10.003, 2.24], [10.245, 9.849, 11.087], [6.575, 9.576, 7.251], [4.096, 11.04, 0.744], [0.761, 7.623, 9.207]]}}, "structure_relaxed_by_dft": {"cubic_cell_side_angstrom": 11.36, "positions_angstrom": {"Nb": [[3.744, 0.246, 7.103]], "O": [[8.615, 0.571, 1.788], [5.654, 6.103, 4.669], [8.167, 8.093, 2.654], [7.352, 3.652, 0.1], [1.731, 1.345, 9.562], [9.573, 3.537, 1.496], [1.144, 9.435, 9.249], [10.81, 8.114, 10.619], [4.737, 0.778, 8.668], [1.478, 6.189, 7.626], [0.583, 5.86, 10.167], [1.416, 5.143, 1.3], [9.056, 0.619, 6.155], [10.492, 1.891, 3.619], [5.493, 0.772, 5.907], [3.423, 1.542, 0.588], [1.619, 1.684, 4.575], [6.407, 7.895, 8.116], [10.794, 7.708, 7.88], [4.284, 9.124, 1.128], [7.464, 2.64, 6.362], [8.452, 6.435, 7.847], [2.5, 10.71, 11.267], [6.539, 9.827, 5.254], [8.61, 9.113, 6.713], [3.021, 2.054, 7.03], [3.711, 11.272, 2.664], [3.028, 5.365, 4.281], [0.162, 4.009, 8.372], [10.539, 8.414, 5.172], [3.024, 7.165, 2.366], [9.14, 2.315, 8.316], [4.736, 9.86, 7.191], [0.084, 0.008, 10.93], [0.372, 7.209, 3.2], [2.189, 10.954, 7.681], [5.671, 7.264, 2.321], [8.377, 9.72, 0.248], [6.951, 10.742, 8.533], [4.423, 9.006, 3.788], [8.242, 6.806, 5.061], [7.133, 4.37, 8.691], [10.654, 5.658, 6.216], [2.785, 4.095, 8.988], [7.644, 6.399, 10.786], [4.9, 3.677, 5.081], [9.572, 4.221, 10.422], [10.126, 5.904, 0.955], [5.11, 5.891, 9.284], [5.585, 11.07, 10.899], [1.308, 3.879, 6.273], [6.445, 10.298, 2.594], [9.266, 10.183, 3.834], [2.72, 7.276, 9.404], [7.005, 1.615, 9.838], [7.675, 2.79, 3.768], [10.08, 3.037, 5.909], [0.264, 1.412, 7.587], [5.763, 1.156, 3.526], [4.043, 5.656, 6.698], [1.234, 0.779, 2.086], [0.553, 4.42, 3.695], [0.225, 10.698, 4.546], [9.95, 10.526, 9.275], [7.647, 5.312, 2.449], [3.375, 11.082, 5.09], [1.625, 9.526, 2.992], [11.123, 10.348, 7.111], [0.667, 2.888, 0.068], [10.484, 9.598, 1.683]], "Si": [[4.38, 5.243, 5.161], [6.057, 0.367, 9.501], [8.987, 2.161, 6.712], [0.456, 5.019, 7.132], [4.317, 8.149, 2.411]], "Ta": [[8.994, 2.181, 2.61], [1.963, 11.338, 3.674], [9.886, 10.317, 5.79], [6.178, 2.319, 4.985], [0.454, 11.162, 8.764], [11.335, 4.692, 0.06], [9.521, 7.194, 6.45], [7.087, 6.744, 3.499], [8.405, 5.114, 0.706], [8.081, 3.148, 9.679], [3.386, 5.771, 8.481], [5.204, 10.759, 4.196], [1.607, 2.658, 8.14], [1.606, 1.212, 0.259], [6.96, 6.286, 9.034], [1.719, 5.928, 2.955], [0.294, 2.975, 4.785], [11.198, 9.068, 3.365], [8.209, 9.975, 2.178], [10.176, 9.808, 10.998], [6.56, 9.505, 7.176], [4.091, 10.973, 0.731], [0.763, 7.588, 9.189]]}}, "run_times": ["melt and quench on the learned potential PET-MAD-S 1.6 (with VASP's single points, to correct its pressure), 6 runs (96 to 103 atoms): 5,715 to 7,752 s each on 4 vCPUs (AMD EPYC).", "r²SCAN+rVV10 relaxation in VASP, 6 runs (96 to 103 atoms): 408 to 1,117 s each on 16 vCPUs (AMD EPYC, Intel Xeon).", "r²SCAN response to a field in VASP, 4 runs (99 to 103 atoms): 1,815 to 4,096 s each on 16 vCPUs (AMD EPYC, Intel Xeon).", "r²SCAN+rVV10 force constants in VASP, 4 runs (99 to 103 atoms): 750 to 915 s each on 16 vCPUs (AMD EPYC).", "r²SCAN+rVV10 elastic constants in VASP, 6 runs (96 to 103 atoms): 794 to 1,453 s each on 16 vCPUs (AMD EPYC, Intel Xeon).", "HSE06 levels in VASP, 4 runs (99 to 103 atoms): 266 to 405 s each on 16 vCPUs (AMD EPYC).", "r²SCAN optical spectrum in VASP, 4 runs (99 to 103 atoms): 951 to 1,160 s each on 16 vCPUs (AMD EPYC).", "r²SCAN response to a field in VASP (again, by damped steps, as the Born charges had missed their sum rule), 2 runs (99 to 103 atoms): 1,837 to 3,315 s each on 16 vCPUs (Intel Xeon)."]}